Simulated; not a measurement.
{"formula": "K8Bi2Se", "space_group": "Immm", "property": "spin–orbit splittings at the band edges", "method": {"name": "r²SCAN with spin–orbit coupling", "program": "dft", "known_error": "In our tests on 11 semiconductors with no atom heavier than tellurium, r²SCAN's split-off energies were typically 5% under the measured ones (in Carrier and Wei, arXiv:cond-mat/0403409), while its gaps are usually too narrow, and its spin splittings have had only one test against measurement (Sakano et al., arXiv:1205.3005)."}, "notes": ["The bands, and so the gap, were made self-consistent with spin–orbit coupling, with no atom moved.", "The crystal has an inversion, which with time reversal keeps every level twofold, so no band's spins are split.", "Coordinates of k are in the reciprocal axes of the conventional cell.", "The remaining notes are on the crystal's structure and ground state.", "The ground state's two gaps alone don't show whether spin–orbit coupling has inverted the bands.", "Without spin–orbit coupling, the gap in r²SCAN+rVV10 of a compound of Pb, Bi or Po can be far wider than the real one, as it is in PbTe and Bi₂Te₃.", "With spin–orbit coupling a gap in r²SCAN+rVV10 is usually too narrow, unless the bands are inverted, so it needn't be nearer the real one than the gap without."], "caution": "Some of these results are doubtful; see the notes after them.", "values": {"r²SCAN_gap_without_the_coupling_eV": 0.6, "r²SCAN_gap_with_the_coupling_eV": 0.26, "valence_top_at": "zone-boundary point k = (0, 0, 1)", "conduction_bottom_at": "Γ", "valence_spin_splitting_meV": 0, "valence_spin_splitting_coefficient_α_eV_Å": 0, "conduction_spin_splitting_meV": 0, "conduction_spin_splitting_coefficient_α_eV_Å": 0}, "structure": {"cell": {"a": 5.989, "b": 7.945, "c": 18.124}, "sites": [["K", "4g", 0, 0.2562, 0], ["K", "4i", 0, 0, 0.2], ["K", "8l", 0, 0.2464, 0.3592], ["Bi", "4j", 0.5, 0, 0.3242], ["Se", "2b", 0, 0.5, 0.5]], "relaxed_in": "r²SCAN+rVV10", "starting_structure": "a calculated one from the Alexandria database"}, "ground_state": {"method": "r²SCAN+rVV10", "program": "dft", "energy_above_hull_meV_per_atom": 21, "magnetic_order": "none"}, "notes_on_the_results": {"notes": ["In so narrow a gap the coupling may have inverted the bands, which this calculation doesn't check.", "Without the coupling, neither edge is a threefold level that lies clear of the other bands, so no split-off energy is given."]}, "run_times": {"this_property": ["r²SCAN single point, 2 runs (11 atoms): 15 s (24 k-points) and 34 s (96 k-points) on 4 vCPUs (Intel Xeon).", "r²SCAN single point with band energies (11 atoms, 48 k-points, bands at 78 k-points): 21 s on 16 vCPUs (Intel Xeon).", "r²SCAN single point with band energies, 2 runs (11 atoms, 48 k-points): 11 s (bands at 7 k-points) and 13 s (bands at 16 k-points) on 4 vCPUs (Intel Xeon).", "r²SCAN+SOC single point with band energies (11 atoms, 48 k-points, with a search for the band edges over many further k-points): 31 s on 16 vCPUs (Intel Xeon).", "Together these used 19 vCPU-minutes."]}}